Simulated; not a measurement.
{"film": "amorphous Ga–Zn oxide (Ga:Zn = 1:5)", "defect": "one added F", "series": "Added F atoms in amorphous Ga–Zn oxide (Ga:Zn = 1:5), from site to site", "method": "Plane-wave PAW DFT in our DFT code, at the one k-point (¼, ¼, ¼) and at the film's own fixed lattice. r²SCAN found the structures, with the middle of a smooth cutoff at 330 eV in the searches and then at 540 eV. HSE06, DD-PBE0 and HISS are single points at those structures, at 510 eV. DD-PBE0 has 1/ε∞ = 0.288 of exact exchange, by the film's calculated ε∞, and HISS is a double range-separated hybrid. An even number of electrons was relaxed without spin, and then tested for a lower magnetic state in r²SCAN, but not in the hybrids. \"HSE06, relaxed\" is no single point, but has each structure converged again in HSE06. At each charge DFT relaxed starting structures about the site. Where a first round of those gave a form of the wanted sort, with an even number of electrons, a learned potential proposed more. The lowest form of that sort was taken, which needn't be the lowest in the cell. Where hops were searched, it then settled, step by step, into any lower minimum that it reaches with its charge kept, either over less than 0.2 eV or, if that minimum is no hop away, by a way no higher than its lowest hop. The film wasn't annealed about it. Only the ion F⁻ was searched, between the film's atoms or in the place of an O that it pushes out. The first starts lay within about 3.5 Å of the chosen O, and were followed wherever they relaxed to. A formation energy has the Fermi level at the same method's conduction edge, counts F from ½F₂ at rest, and has Kumagai and Oba's correction for a charge's images. The edges are from a 2×2×2 mesh through Γ. Electrons that spread over more than a quarter of the atoms are the band's, and give no value. Atoms' charges and spins, lengths and harmonic wavenumbers are r²SCAN's, the last with all but the defect's own atoms held. A free energy adds the ideal gases, those atoms' modes and an O₂'s spin states, less the chosen O's three modes for each O of the film that those atoms include or replace, and no other change in the film's vibrations or edges. To see whether the glass itself had relaxed, each of r²SCAN's forms was undone and relaxed, which can miss a gain. A form one hop away wasn't, and may include one. It's the end of a hop that was recorded, and others may end lower. In, Ga and Zn count as bonded to O, F or N within 2.65, 2.35 and 2.5 Å, and to Cl within 0.35 more. Two anions are bonded within 2.1 Å, or 2.3 with Cl. A metal's count of O leaves out an added O₂. Its bond to O is broken or made if it passes that length by 0.15 Å on both sides. Coordinates are in Å from the middle of the defect's anions, or from the O that has most of a lone hole, as are a form's distances to the chosen site and to other forms. The film's change leaves out any atom that is added or taken out, with its bonds.", "film's_making": "The film is modelled by 7 cubic, periodic and stoichiometric cells of 150 atoms, with no surface and no hydrogen of their own. A learned potential cooled each from a melt, at 30 K/ps from 1,900 to 700 K, at no pressure. Most compositions were cooled more slowly, but those like this one then tend to crystallise. 1 more of this film's cells was dropped for beginning to crystallise. r²SCAN relaxed the cells to zero pressure, though a cube keeps a shear stress of about 1 GPa, and aged them: it put a vacancy (neutral, and +2) or a proton at each O, or a hydride beside each metal atom, relaxed, undid that and relaxed again, and kept any form that was over 0.04 eV lower with no O–O or metal–metal bond. A wider search can still find lower ones. A sputtered or ALD film isn't made so, and its structure may differ.", "known_errors": "At 30 sites of ten such defects in three compositions, r²SCAN's search was repeated with up to twice the starts and other random shakes. Of their 55 forms, 51 kept their energy within 0.05 eV. The other four differed by 0.3 to 0.5 eV (20 to 35% of r²SCAN's mean gap), two each way, so a search can miss a lower form. In cells four times as large, relaxed again in r²SCAN at the lower cutoff and with no new search, 55 formation energies moved by 0.13 eV, and 39 levels by 0.12 (root mean squares; both about 9% of that gap). Those of charged added O, of two holes and of two trapped electrons moved by up to 0.5. At the same structures, 16 r²SCAN levels differed in VASP by 0.04 eV, and 47 formation energies by 0.08 (root mean squares; 3 and 6% of that gap).", "lab_check": "No energy or level of this defect in an amorphous film was compared with a measurement, so those and their trends with composition are unchecked. In crystals, the enthalpies of making ZnF₂ and GaF₃ from their metals' oxides and F₂, with O₂ given off, were compared with measured ones, at 298 K and with r²SCAN's harmonic modes. HSE06's were 2.5% off (0.05 eV for each F; a root mean square), within our bar of 0.2 eV, r²SCAN's and DD-PBE0's 3%, and HISS's 6%. HSE06's gap of amorphous InGaZnO₄ is 21% under measured ones, and DD-PBE0's and HISS's are 8 to 9% over.", "cell": {"atoms": "Ga12 Zn60 O78", "side_Å": 12.34, "film's_density_g/cm³": 5.27}, "site": "cell 5, site 117, an O that was chosen at random, apart from its cell's others", "cell's_gap_eV": {"r²SCAN": 1.3, "HSE06": 2.52, "DD-PBE0": 3.59, "HISS": 3.4, "HSE06, relaxed": 2.54}, "calculated_static_permittivity_in_the_correction": 11.1, "charges": [{"charge": "−1", "starting_structures": "45", "it_is": "a fluoride ion", "its_anions": [{"atom": "F", "its_metals_(and_how_many_O_each_has)": "Zn at 2.01 Å (4 O), Zn at 2.09 Å (4 O), Zn at 2.14 Å (3 O)", "Bader_charge_e": -0.79}], "from_the_chosen_site_Å": 3.17, "film's_change": {"furthest_move": "Zn by 0.52 Å", "move_over_0.5_Å": "1 Zn"}, "atoms_within_3.5_Å_xyz": "F 0.00 0.00 0.00; Zn -0.36 1.18 1.59; Zn -1.76 -1.09 0.28; Zn 0.45 1.27 -1.66; O -2.26 0.44 1.53; O 1.78 1.78 1.23; O -1.30 2.05 -1.59; O 0.36 -0.30 -2.89; O -2.35 -0.77 -1.67; O 1.75 -2.22 -0.96; O -1.03 -2.35 1.64; O 0.30 0.15 3.16; Zn 2.20 0.28 2.38; O 2.32 1.60 -1.63; Zn 2.07 -1.07 -2.43", "its_own_atoms'_wavenumbers_cm⁻¹": [340, 286, 216], "formation_energy_eV": {"r²SCAN": -3.32, "HSE06": -3.36, "DD-PBE0": -3.88, "HISS": -4.01, "HSE06, relaxed": -3.37}, "of_which_the_images'_correction_in_r²SCAN_eV": 0.13, "to_add_for_a_free_energy_eV": {"against": "1 bar of F₂", "100 °C": 0.33, "250 °C": 0.45}}], "note_on_the_runs": "A run of rough relaxations has up to four, with the time of all and the steps of the longest.", "run_times": ["rough r²SCAN relaxations of a search, in our DFT code, 14 runs (150 to 151 atoms): 62 to 1,184 s each on 4 vCPUs (AMD EPYC, Intel Xeon).", "relaxations with a learned potential, and not DFT (151 atoms): 7 s on one shared H100.", "r²SCAN relaxation and single point, in our DFT code, 3 runs (150 to 151 atoms): 166 to 389 s each on 8 vCPUs (AMD EPYC, Intel Xeon).", "single points in HSE06, DD-PBE0, HISS, with the search for lower states, in our DFT code (151 atoms): 35 s on one H100.", "HSE06 relaxation and single point, in our DFT code (151 atoms): 19 s on one H100.", "r²SCAN force constants by finite differences, in our DFT code, 2 runs (150 to 151 atoms): 152 to 154 s each on 8 vCPUs (AMD EPYC).", "the molecule F₂ in each method, with its modes, in our DFT code (2 atoms): 238 s on 8 vCPUs (AMD EPYC 9755).", "single points in HSE06, DD-PBE0, HISS, with the search for lower states, in our DFT code (150 atoms): 496 s on 16 vCPUs (AMD EPYC).", "HSE06 relaxation and single point, in our DFT code (150 atoms): 290 s on 16 vCPUs (AMD EPYC).", "single points in r²SCAN, HSE06, DD-PBE0, HISS, with the search for lower states, in our DFT code (150 atoms): 4,962 s on 16 vCPUs (Intel Xeon).", "single points in HSE06, with the search for lower states, in our DFT code (150 atoms): 33 s on one H100."]}